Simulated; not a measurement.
{"material": "amorphous La₀.₉Ti₀.₁O₁.₅₅ on GaP", "family": "amorphous insulators on silicon, germanium and other cubic channels", "design": {"channel": "GaP", "host": "La", "guest": "Ti", "share": 0.1, "nitrogen": 0}, "what": "one cell of amorphous La₀.₉Ti₀.₁O₁.₅₅", "formula": "La32Ti4O56", "method": "Quenched from the melt with the learned potential PET-MAD, which also gave the vibrations, and relaxed with its cell in r²SCAN (our DFT code). The gap with vibrations is from one snapshot, so its difference from the gap at rest is noisy. A gap is at Γ. It passes over one filled level for every 20 anions, and up to as many empty ones that are spread over fewer than ten atoms. The optical permittivity is from r²SCAN in VASP.", "check_against_measurements": {"summary": "This method failed its check, against internal photoemission from one group on 12 channels and photoemission from seven groups on silicon. Between channels, a change in the insulator's conduction edge over the channel's valence edge was 0.68 eV off (root mean square), where 0.5 was allowed and predicting no change gives 0.70. A change of insulator was 0.69 eV off for electrons, against 0.64, and 0.87 for holes, against 0.92. Without silica, both were about twice as far off as predicting no change. Against internal photoemission, the conduction edges of insulators other than silica lay 0.5 eV too low on silicon, on average, and 0.5 eV too high on germanium. Barriers for holes were 0.7 eV too high on average, and Al₂O₃'s and HfO₂'s on silicon 0.9 to 2.3 eV too high. Nine of the alloy channels weren't compared, SiGe among them. The channel's gap, which the barrier for electrons subtracts, is unchecked, as are the density, the permittivity and the bonds.", "properties": {}}, "caveats": ["By our own rule, a cell is partly crystallised if its cations' strongest Bragg peak is over half a perfect crystal's. Glassy ones have 0.15 to 0.4 of it, and some lie between.", "The hybrid's gaps of these glasses can miss those of real films by about 2 eV either way. Silica's is 9.9 eV against a measured 8.9 (Afanas'ev and Stesmans, 2000)."], "quench_ps": 14.4, "partly_crystallised": true, "density_g_cm3": 6.166, "optical_permittivity_zz": 4.434, "gap_ev": {"r2scan": 3.808, "hse06": 4.731, "dielectric_dependent_pbe0": 5.264, "dielectric_dependent_pbe0_with_vibrations": 5.226}, "cations": {"La": {"anions_around": 6.656, "median_bond_angstrom": 2.459}, "Ti": {"anions_around": 5.5, "median_bond_angstrom": 1.941}}, "largest_force_left_ev_angstrom": 0.014, "structure_from_learned_potential": {"lattice_angstrom": [[11.387, 0.0, 0.0], [0.0, 11.387, 0.0], [0.0, 0.0, 11.387]], "sites_fractional": [["La", 0.0641, 0.9685, 0.053], ["La", 0.6484, 0.3128, 0.0641], ["O", 0.0194, 0.5462, 0.161], ["O", 0.648, 0.1347, 0.193], ["La", 0.1155, 0.4935, 0.3599], ["O", 0.6481, 0.6012, 0.4803], ["La", 0.3868, 0.4268, 0.1956], ["O", 0.9779, 0.8975, 0.6631], ["La", 0.0144, 0.7767, 0.4951], ["La", 0.9246, 0.2732, 0.5131], ["O", 0.9395, 0.6151, 0.3911], ["O", 0.7917, 0.8055, 0.7757], ["La", 0.1507, 0.5913, 0.0108], ["Ti", 0.0895, 0.0162, 0.3764], ["O", 0.4327, 0.8015, 0.433], ["O", 0.2426, 0.5734, 0.2031], ["O", 0.1979, 0.2967, 0.1774], ["La", 0.8026, 0.5462, 0.9277], ["O", 0.5312, 0.4837, 0.0269], ["O", 0.6925, 0.7514, 0.9778], ["Ti", 0.9662, 0.7996, 0.8023], ["O", 0.926, 0.9534, 0.8884], ["O", 0.8638, 0.4414, 0.6496], ["O", 0.2179, 0.5673, 0.7921], ["O", 0.2736, 0.0589, 0.0856], ["O", 0.2776, 0.1927, 0.7456], ["O", 0.7411, 0.3468, 0.8785], ["O", 0.722, 0.3139, 0.478], ["Ti", 0.7925, 0.8798, 0.9616], ["O", 0.3176, 0.9262, 0.7151], ["La", 0.0553, 0.4599, 0.7297], ["La", 0.7534, 0.482, 0.3267], ["La", 0.3062, 0.29, 0.558], ["La", 0.577, 0.202, 0.379], ["La", 0.4433, 0.5737, 0.4893], ["La", 0.2656, 0.2349, 0.9469], ["O", 0.4073, 0.1885, 0.2337], ["O", 0.5914, 0.3743, 0.2622], ["O", 0.9532, 0.0702, 0.436], ["La", 0.1149, 0.0405, 0.7293], ["O", 0.6915, 0.1559, 0.7179], ["La", 0.4981, 0.0954, 0.7613], ["La", 0.2374, 0.7312, 0.6766], ["O", 0.0456, 0.8705, 0.3076], ["O", 0.424, 0.668, 0.6773], ["O", 0.6574, 0.5701, 0.7681], ["O", 0.789, 0.4611, 0.1123], ["O", 0.0864, 0.13, 0.9203], ["O", 0.7063, 0.009, 0.9536], ["La", 0.2947, 0.7541, 0.2712], ["La", 0.5549, 0.6725, 0.1058], ["O", 0.1987, 0.6579, 0.4747], ["O", 0.4214, 0.6965, 0.9271], ["O", 0.8616, 0.9062, 0.1151], ["O", 0.9965, 0.6652, 0.7007], ["O", 0.1276, 0.8401, 0.841], ["O", 0.9377, 0.3559, 0.3226], ["O", 0.1067, 0.37, 0.546], ["O", 0.1763, 0.7925, 0.092], ["La", 0.9829, 0.3446, 0.1201], ["O", 0.9988, 0.4485, 0.9247], ["O", 0.2339, 0.111, 0.3849], ["La", 0.8301, 0.0681, 0.2424], ["La", 0.3147, 0.8603, 0.9506], ["Ti", 0.2502, 0.1546, 0.2237], ["O", 0.9501, 0.1569, 0.6868], ["O", 0.0725, 0.09, 0.2234], ["O", 0.5807, 0.9292, 0.642], ["O", 0.2885, 0.4318, 0.985], ["O", 0.7241, 0.6919, 0.2438], ["La", 0.782, 0.9888, 0.6055], ["O", 0.4365, 0.8469, 0.1449], ["La", 0.7896, 0.6342, 0.6221], ["O", 0.4764, 0.1982, 0.9513], ["La", 0.3733, 0.9656, 0.5243], ["O", 0.6949, 0.0156, 0.4026], ["O", 0.9378, 0.7223, 0.9539], ["O", 0.8532, 0.198, 0.0796], ["O", 0.4868, 0.9452, 0.8969], ["La", 0.6361, 0.8044, 0.3895], ["La", 0.57, 0.7819, 0.7839], ["La", 0.8476, 0.1618, 0.87], ["La", 0.919, 0.7143, 0.1969], ["O", 0.4572, 0.4071, 0.6457], ["La", 0.6653, 0.3614, 0.6801], ["O", 0.3276, 0.4196, 0.401], ["O", 0.8028, 0.8078, 0.5056], ["O", 0.4618, 0.6167, 0.2797], ["O", 0.4571, 0.1505, 0.5442], ["La", 0.4233, 0.51, 0.8396], ["O", 0.162, 0.9341, 0.5063], ["La", 0.5073, 0.0381, 0.0862]]}, "structure_after_r2scan": {"lattice_angstrom": [[11.666, 0.348, -0.273], [0.348, 11.32, 0.008], [-0.273, 0.008, 11.299]], "sites_fractional": [["La", 0.0671, 0.9646, 0.0673], ["La", 0.6435, 0.3121, 0.0612], ["O", 0.012, 0.5331, 0.1344], ["O", 0.6501, 0.1379, 0.1897], ["La", 0.1116, 0.5069, 0.3584], ["O", 0.6442, 0.5878, 0.4889], ["La", 0.3807, 0.4279, 0.1978], ["O", 0.9588, 0.9202, 0.659], ["La", 0.9995, 0.7988, 0.4763], ["La", 0.9272, 0.2742, 0.5049], ["O", 0.9462, 0.6379, 0.3652], ["O", 0.7932, 0.8118, 0.7763], ["La", 0.1469, 0.6013, 0.0096], ["Ti", 0.1036, 0.0229, 0.3781], ["O", 0.4224, 0.7959, 0.4445], ["O", 0.231, 0.5817, 0.2079], ["O", 0.2055, 0.2938, 0.1748], ["La", 0.8177, 0.5269, 0.9185], ["O", 0.51, 0.4724, 0.028], ["O", 0.714, 0.7466, 0.9888], ["Ti", 0.9688, 0.8025, 0.7924], ["O", 0.9288, 0.9508, 0.8956], ["O", 0.8667, 0.44, 0.646], ["O", 0.2067, 0.5595, 0.7868], ["O", 0.2854, 0.047, 0.1013], ["O", 0.2363, 0.2769, 0.7519], ["O", 0.7295, 0.3433, 0.8777], ["O", 0.7242, 0.3049, 0.4744], ["Ti", 0.7941, 0.8856, 0.9512], ["O", 0.3165, 0.9874, 0.7404], ["La", 0.067, 0.412, 0.7352], ["La", 0.7351, 0.4762, 0.3285], ["La", 0.3106, 0.2956, 0.5609], ["La", 0.5748, 0.1975, 0.3846], ["La", 0.4457, 0.5759, 0.4943], ["La", 0.2631, 0.2328, 0.9508], ["O", 0.4109, 0.1843, 0.2455], ["O", 0.5864, 0.3701, 0.2617], ["O", 0.9574, 0.0654, 0.4272], ["La", 0.1092, 0.0414, 0.7215], ["O", 0.7069, 0.1549, 0.7133], ["La", 0.5297, 0.0895, 0.7846], ["La", 0.2186, 0.7156, 0.6655], ["O", 0.088, 0.8841, 0.2994], ["O", 0.4115, 0.6726, 0.6833], ["O", 0.6715, 0.5744, 0.7668], ["O", 0.7624, 0.4872, 0.1058], ["O", 0.1043, 0.1078, 0.9264], ["O", 0.7045, 0.0159, 0.9378], ["La", 0.298, 0.7587, 0.2691], ["La", 0.5599, 0.6601, 0.1007], ["O", 0.186, 0.6674, 0.4664], ["O", 0.4197, 0.696, 0.9301], ["O", 0.8656, 0.8978, 0.1146], ["O", 0.9963, 0.6857, 0.6742], ["O", 0.1291, 0.837, 0.8194], ["O", 0.9241, 0.3655, 0.319], ["O", 0.1059, 0.3721, 0.5294], ["O", 0.1976, 0.7983, 0.0762], ["La", 0.9952, 0.3255, 0.1323], ["O", 0.9806, 0.3818, 0.9187], ["O", 0.2486, 0.1013, 0.3916], ["La", 0.8263, 0.0617, 0.2399], ["La", 0.3141, 0.8735, 0.9302], ["Ti", 0.2591, 0.1494, 0.2297], ["O", 0.9787, 0.2043, 0.6995], ["O", 0.0824, 0.1083, 0.2273], ["O", 0.5738, 0.9189, 0.6549], ["O", 0.2767, 0.4317, 0.9905], ["O", 0.7067, 0.6847, 0.2538], ["La", 0.7639, 0.9794, 0.6056], ["O", 0.482, 0.8476, 0.1899], ["La", 0.7981, 0.6365, 0.6193], ["O", 0.471, 0.1963, 0.9572], ["La", 0.3735, 0.9662, 0.5462], ["O", 0.681, 0.0108, 0.3984], ["O", 0.959, 0.7026, 0.9299], ["O", 0.8591, 0.1903, 0.0829], ["O", 0.4958, 0.9321, 0.9135], ["La", 0.6131, 0.8072, 0.3798], ["La", 0.5717, 0.7644, 0.7932], ["La", 0.8675, 0.1768, 0.8694], ["La", 0.8798, 0.6874, 0.1695], ["O", 0.4642, 0.4094, 0.6507], ["La", 0.6694, 0.3674, 0.6722], ["O", 0.3321, 0.4255, 0.4088], ["O", 0.794, 0.8033, 0.4974], ["O", 0.4586, 0.6099, 0.2732], ["O", 0.4607, 0.1469, 0.5584], ["La", 0.4031, 0.501, 0.8431], ["O", 0.1617, 0.943, 0.5255], ["La", 0.5069, 0.0305, 0.1025]]}, "run_times": ["r²SCAN and HSE06 on the channel's crystal in our DFT code (8 atoms): 15 s on 16 vCPUs (AMD EPYC).", "melt, quench and vibrations of the glass with PET-MAD, 6 runs (92 atoms): 1,781 to 1,910 s each on 4 vCPUs (AMD EPYC).", "r²SCAN relaxation of the glass in our DFT code, 6 runs (92 atoms): 167 to 620 s each on 16 vCPUs (AMD EPYC).", "levels of the glass in our DFT code, once with HSE06 and twice with dielectric-dependent PBE0, 6 runs (92 atoms): 241 to 458 s each on 16 vCPUs (AMD EPYC, Intel Xeon).", "melt and quench of the insulator on the channel with PET-MAD, 10 runs (207 atoms): 588 to 1,758 s each on 16 vCPUs (AMD EPYC, Intel Xeon).", "r²SCAN relaxation of the stack in our DFT code, 10 runs (207 atoms): 202 to 767 s each on 16 vCPUs (AMD EPYC, Intel Xeon)."]}